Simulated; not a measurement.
{"formula": "Y2RuAl4Ge2", "space_group": "I4/mmm", "property": "electric field gradients and quadrupole couplings", "method": {"name": "r²SCAN", "program": "dft", "known_error": "In our tests on 74 crystals, 83 quadrupole couplings of various elements lay typically 10% from the measured ones, and within 25% four times in five, though small ones can be far off."}, "notes": ["The gradients are for atoms at rest. Vzz is the tensor's principal value of largest size. A coupling is the size of eQVzz/h, for the isotope's tabulated quadrupole moment Q (Stone, IAEA, INDC(NDS)-0833, 2021)."], "caution": "Some of these results are doubtful; see the notes after them.", "structure": {"cell": {"a": 4.183, "c": 19.75}, "sites": [["Y", "4e", 0, 0, 0.184], ["Ru", "2a", 0, 0, 0], ["Al", "8g", 0, 0.5, 0.0675], ["Ge", "4e", 0, 0, 0.3355]], "relaxed_in": "r²SCAN", "starting_structure": "a guess, made by putting other elements into another crystal's structure, and relaxing or resizing it with learned potentials"}, "values": {"sites": {"Y": {"Vzz_1e21_V_per_m2": -0.01}, "Ru": {"Vzz_1e21_V_per_m2": null}, "Al": {"Vzz_1e21_V_per_m2": 3.93, "asymmetry": 0.96, "Vzz_axis": "at right angles to c", "isotope": "27Al", "quadrupole_coupling_size_MHz": 13.9, "highest_NQR_line_MHz": 3.72}, "Ge": {"Vzz_1e21_V_per_m2": 0.31, "asymmetry": 0.0, "isotope": "73Ge", "quadrupole_coupling_size_MHz": 1.48, "highest_NQR_line_MHz": 0.247}}}, "ground_state": {"method": "r²SCAN", "program": "dft", "energy_above_hull_meV_per_atom": 0, "magnetic_order": "none"}, "notes_on_the_results": {"notes": ["In 10²¹ V/m², Vzz comes out as +0.28 (asymmetry 0.00) at Ru. That isn't given as a value, since it changes much with the k-points.", "By Löwdin's projections, Al's p orbital along the axis of Vzz holds 0.54 electrons, and the two across it 0.74 each on average. These counts move charge from anions to cations, so they compare only between sites with like neighbours, and to about 0.03 electron. In our tests such counts followed large changes of a gradient, but not always those of about 10%.", "At Y and Ge, a coarser mesh of k-points may change the gradient by up to a quarter, or by 0.04 × 10²¹ V/m² where it is small.", "At Y the asymmetry comes out as 0.00. Only Vzz is given as a value, and it shows only that the gradient is near zero, since in a metal so small a one may be mostly the k-mesh's noise.", "Where the asymmetry is near 1, Vzz's sign and axis say little."]}, "run_times": {"this_property": ["r²SCAN single point with electric field gradients (9 atoms, 2,352 k-points): 10 s on 16 vCPUs (AMD EPYC).", "r²SCAN single point with electric field gradients (9 atoms, 1,125 k-points): 20 s on 4 vCPUs (AMD EPYC).", "r²SCAN single point (9 atoms, 576 k-points): 17 s on 4 vCPUs (AMD EPYC).", "Together these used 5.1 vCPU-minutes."]}}